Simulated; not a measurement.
{"formula": "Ca(OH)Cl", "space_group": "P6_3mc", "property": "point defect", "of": {"defect": "interstitial O"}, "method": {"name": "HSE06 supercell at one k-point, with the atoms held where r²SCAN left them after a search in PBEsol, and corrected for its size", "program": "VASP 6.6.1, with our DFT code for the band gap and the permittivities, and pydefect 0.10.1 for the correction"}, "notes": ["Charges from +2 to −2 were calculated, in a supercell of 56 atoms whose images lie 10.2 Å apart. There, at one mean-value k-point, away from Γ, VASP relaxed 16 defect structures with PBEsol, and then, with r²SCAN, the best at each charge that the defect held. A relaxation stops, often at its first step in the second functional, once it is predicted to gain under 4 meV more in the first or 8 meV in the second, and that gain is counted. One that runs out of steps may have up to 50 meV left. The size correction (after Kumagai and Oba) uses a static permittivity of 6.2 to 7.0 by axis.", "Each charge's spin was chosen at a k-point that splits degenerate levels, and in PBEsol unless another came close there, so a higher one may be the true one. Only its likeliest places were calculated, so a lower one may have been missed. Only the nearest neighbours are listed, so longer bonds may be left out.", "The remaining notes are on the crystal's structure and ground state.", "The gap in r²SCAN is typically 20 to 30% too narrow, by our tests."], "caution": "Some of these results are doubtful; see the notes after them.", "structure": {"cell": {"a": 3.866, "c": 9.81}, "sites": [["Ca", "2b", "1/3", "2/3", 0], ["O", "2a", 0, 0, 0.0667], ["H", "2a", 0, 0, 0.1652], ["Cl", "2b", "1/3", "2/3", 0.3164]], "relaxed_in": "r²SCAN", "starting_structure": "a calculated one from the Materials Project"}, "values": {"host_band_gap_eV": 6.89, "stable_charges": [1, 0, -1, -2], "transition_levels": [{"charges": "+1/0", "above_valence_band_eV": 0.89, "below_conduction_band_eV": 6.0}, {"charges": "0/-1", "above_valence_band_eV": 3.46, "below_conduction_band_eV": 3.44}, {"charges": "-1/-2", "above_valence_band_eV": 3.6, "below_conduction_band_eV": 3.3}]}, "ground_state": {"method": "r²SCAN", "program": "our DFT code", "energy_above_hull_meV_per_atom": 0, "magnetic_order": "none"}, "notes_on_the_results": {"notes": ["VASP then ran HSE06 on five of the defect's structures and on the perfect cell, with the atoms held. Those are the states that were stable in r²SCAN or might become so, and the hybrid hasn't tested any other charge. The valence-band top is the perfect cell's highest level, moved by r²SCAN's step from its k-point to the true top, and the gap of 6.9 eV is HSE06's by our DFT code.", "As the Fermi level rises through the gap, the defect's charge goes from +1 to 0, then −1, then −2. (+1/0) lies 0.89 eV above the valence-band top and 6.00 eV below the conduction-band bottom. (0/−1) lies 3.46 eV above the valence-band top and 3.44 eV below the conduction-band bottom. (−1/−2) lies 3.60 eV above the valence-band top and 3.30 eV below the conduction-band bottom.", "Counting from the valence-band top, the study from r²SCAN's energies, in the same gap, has (+1/0) at 0.97 eV; (0/−1) at 3.23 eV; (−1/−2) at 3.59 eV.", "At a charge of −2, it has 4 Ca at 2.25 Å and 1 H at 2.71 Å, and one Ca atom has moved 1.1 Å towards it. At a charge of −1, with one unpaired electron and 83% of the atoms' spin on one O, it has 4 Ca at 2.35 to 2.71 Å, 3 O at 2.38 to 2.75 Å and 3 H at 2.41 to 2.71 Å, and one Ca atom has moved 0.9 Å towards it. At a charge of 0, it has 1 H at 0.98 Å. At a charge of +1, with one unpaired electron and 81% of the atoms' spin on two O, it has 1 H at 1.04 Å.", "At a charge of +1, HSE06 leaves a force of 1.3 eV/Å, net of any in the perfect cell, on an atom, so that state might gain up to some tenths of an eV by relaxing.", "The charge −1 is stable by only 0.07 eV, which is within this method's error, so it may not be stable at all. In the study in r²SCAN, the last hole at a charge of +1 is bound hardly more deeply, if at all, than one that traps itself in the perfect crystal, which gains 0.86 eV with its self-interaction avoided. So it may belong or pass to the host, and that charge may not be stable. HSE06 often makes so wide a gap too narrow, by a few tenths of an eV or, in the widest, by over 2 eV, so levels may lie further from one edge or both than is given, and one just inside the true gap may be missed."], "on_the_method": {"known_error": "This sort of defect wasn't checked systematically, but donors' levels deeper than 0.1 eV were 0.3 eV from measured ones on average, and anion vacancies' 0.5 eV."}}, "run_times": {"this_property": ["Our DFT code, r²SCAN single point (8 atoms, 108 k-points): 7 s on 4 vCPUs (Intel Xeon).", "Our DFT code, HSE06 single point with band energies (8 atoms, 50 k-points, bands at 1 k-point): 7 s on 16 vCPUs (AMD EPYC).", "Our DFT code, r²SCAN single point with band energies (8 atoms, 192 k-points, bands at 4 k-points): 8 s on 4 vCPUs (Intel Xeon).", "Our DFT code, r²SCAN DFPT Γ-point phonons, permittivity and Born charges with their ground state (8 atoms, 108 k-points, further k-points of its own for the field's response): 23 s on 4 vCPUs (AMD EPYC).", "pydefect, finite-size charge corrections, 20 runs: 1 to 3 s each on 4 vCPUs, summing to 37 s.", "Its runs, timed or not, include those on the perfect crystal, and the semilocal search for the defect's structures."]}}